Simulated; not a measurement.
{"formula": "CsSbF4", "space_group": "Pbam", "property": "point defect", "of": {"defect": "interstitial Sb"}, "method": {"name": "r²SCAN supercell at one k-point, searched from several starting structures in PBEsol, corrected for its size, and set against HSE06's band edges", "program": "VASP 6.6.1, with our DFT code for the band edges and the permittivity, and pydefect 0.10.1 for the correction"}, "notes": ["Charges from +3 to −3 were calculated, in a supercell of 96 atoms whose images lie 11.5 Å apart. There, at one mean-value k-point, away from Γ, VASP relaxed 23 defect structures with PBEsol, and then, with r²SCAN, the best at each charge that the defect held. A relaxation stops, often at its first step in the second functional, once it is predicted to gain under 4 meV more in the first or 8 meV in the second, and that gain is counted. One that runs out of steps may have up to 50 meV left. The size correction (after Kumagai and Oba) uses a static permittivity of 7.0 to 15.1 by axis.", "The band edges are HSE06's, by our DFT code, 5.8 eV apart. Aligned by the mean electrostatic potential, HSE06's valence-band top lies 0.54 eV below r²SCAN's, and its conduction-band bottom 0.23 eV above r²SCAN's, whose gap is 5.07 eV with the supercell's settings. These values leave out spin–orbit coupling, which narrows the ground state's gap by 0.06 eV. Unless it is said below, a deep level stays put while those edges move, so its depth changes by that edge's shift.", "Each charge's spin was chosen at a k-point that splits degenerate levels, and in PBEsol unless another came close there, so a higher one may be the true one. Only its likeliest places were calculated, so a lower one may have been missed. Only the nearest neighbours are listed, so longer bonds may be left out.", "The remaining notes are on the crystal's structure and ground state.", "The gap of a halide in r²SCAN is typically 25 to 35% too narrow, by our tests."], "caution": "Some of these results are doubtful; see the notes after them.", "structure": {"cell": {"a": 9.619, "b": 15.702, "c": 6.342}, "sites": [["Cs", "4g", 0.0914, 0.1155, 0], ["Cs", "4h", 0.1384, 0.7624, 0.5], ["Sb", "4g", 0.0292, 0.3712, 0], ["Sb", "4h", 0.2129, 0.499, 0.5], ["F", "4g", 0.112, 0.7182, 0], ["F", "4h", 0.1627, 0.0966, 0.5], ["F", "8i", 0.1106, 0.2949, 0.2236], ["F", "8i", 0.1237, 0.5857, 0.2442], ["F", "8i", 0.1596, 0.9524, 0.2796]], "relaxed_in": "r²SCAN", "starting_structure": "a measured one from the Crystallography Open Database"}, "values": {"stable_charges": null, "transition_levels": null, "formation_energy_with_fermi_level_at_valence_band_top_eV": null, "formation_energy_with_fermi_level_in_mid_gap_eV": null}, "ground_state": {"method": "r²SCAN", "program": "our DFT code", "energy_above_hull_meV_per_atom": 0, "magnetic_order": "none"}, "notes_on_the_results": {"notes": ["The defect's levels aren't settled, since at a charge of +3 a run didn't finish or didn't settle.", "The study goes on without counting those runs of the defect, so none of the numbers below is settled. As the Fermi level rises through the gap, the defect's charge goes from +3 to +1, then 0, then −2, then −3. (+3/+1) lies 2.23 eV above the valence-band top and 3.61 eV below the conduction-band bottom. It takes more than one electron at once (negative U), and there the charge +2 lies 0.80 eV higher. (+1/0) lies 3.72 eV above the valence-band top and 2.12 eV below the conduction-band bottom. (0/−2) lies 3.81 eV above the valence-band top and 2.03 eV below the conduction-band bottom. It takes more than one electron at once, but there the charge −1 lies 0.02 eV higher, so near that a negative U isn't shown. (−2/−3) lies 3.98 eV above the valence-band top and 1.86 eV below the conduction-band bottom.", "At a charge of +3, it has 4 F at 1.94 to 2.23 Å, and 3 F atoms have moved 1.2 to 1.3 Å off their sites. At a charge of +1, it has 2 F at 1.99 Å, and one Sb atom has moved 1.2 Å away from it. At a charge of 0, with one unpaired electron and 73% of the atoms' spin on one Sb, it has 2 F at 2.04 to 2.34 Å, and 2 F atoms have moved 1.1 Å away from it. At a charge of −2, with one unpaired electron and 64% of the atoms' spin on one Sb, it has 4 Sb at 2.78 to 3.33 Å, 4 F at 3.08 to 3.12 Å and 1 Cs at 3.53 Å, and one F atom has moved 1.8 Å away from it. At a charge of −3, it has 4 Sb at 2.73 to 3.10 Å, 5 F at 3.13 to 3.33 Å and 1 Cs at 3.51 Å, and 3 F atoms have moved 1.4 to 1.8 Å away from it.", "Formation energy, not settled: 2.44 eV with the Fermi level in mid-gap (−4.95 eV at the valence-band top and −2.68 eV at the conduction-band bottom), under the conditions of growth that favour the defect most, with a chemical potential, counted from the element at 0 K, of 0.00 eV for Sb, in equilibrium with elemental Sb. Under the conditions that favour it least, it costs 1.34 eV more. Where the energy is below zero, the defect would form until it had moved the Fermi level.", "At a charge of 0 the defect can capture a hole from the valence-band top, which frees 3.72 eV. Its luminescence isn't settled, since its levels aren't, so these numbers are only for information. The atoms then rearrange, by 62.5 amu^½ Å in mass-weighted distance, and give 2.76 eV to phonons, so the emission peaks at 0.97 eV. Of that relaxation, 0.48 eV is the correction for the cell's size, mostly for the ions' polarisation beyond it. The motion and its forces are only those within the cell. An atom moves by 1.5 Å or more, so that distance is too long if a like site lies nearer. By the forces that set off that motion, the phonons' mean energy is 19 meV, and so the Huang–Rhys factor is 143. That makes the band 0.54 eV wide at half its height in the cold, and 0.91 eV at 300 K. The two states' parabolas cross 0.08 eV up, which is the classical barrier to capture without light. Any error in HSE06's gap passes into these energies.", "At a charge of +3 at least one starting structure didn't settle, or rearranged the whole cell, and is left out. The search stops at a charge of +3, though the defect has more electrons to lose. So a level may be missing, and the formation energy too high where the Fermi level is low."], "on_the_method": {"known_error": "This sort of defect wasn't checked systematically, but donors' levels deeper than 0.1 eV were 0.4 eV from measured ones on average, and anion vacancies' 0.6 eV; formation energies were 0.5 eV off for Schottky and Frenkel pairs, nearly all in halides, and a like calculation of neutral oxygen vacancies was 0.8 eV off."}}, "run_times": {"this_property": ["Our DFT code, r²SCAN single point (48 atoms, 12 k-points): 34 s on 4 vCPUs (Intel Xeon).", "Our DFT code, HSE06 single point with band energies (48 atoms, 6 k-points, bands at 3 k-points): 5.5 min on 32 vCPUs (Intel Xeon).", "Our DFT code, r²SCAN single point with band energies (48 atoms, 30 k-points, bands at 4 k-points): 24 s on 16 vCPUs (Intel Xeon).", "Our DFT code, r²SCAN DFPT Γ-point phonons, permittivity and Born charges with their ground state (48 atoms, 12 k-points, further k-points of its own for the field's response): 5.9 min on 16 vCPUs (Intel Xeon).", "pydefect, finite-size charge corrections, 28 runs: 2 to 8 s each on 4 vCPUs, summing to 75 s.", "Its runs, timed or not, include those on the perfect crystal, and any on an element, but not those behind its hull of competing phases."]}}